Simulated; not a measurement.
{"formula": "B6C", "space_group": "R-3m", "property": "pair of antisites", "of": {"defect": "B and C on each other's sites", "charge": 0}, "method": {"name": "r²SCAN supercell, relaxed in a fixed cell", "program": "dft", "known_error": "It wasn't checked against measurement; in our tests larger cells changed it by up to 0.52 eV, and may change it by more where the two atoms aren't neighbours or leave their sites."}, "notes": ["Two nearby atoms of unlike elements, from among B and C, were exchanged in a supercell of 98 atoms that repeats every 9.4 Å, and all atoms were relaxed in the fixed cell.", "An element's sites are numbered in the order in which the structure lists them."], "caution": "Some of these results are doubtful; see the notes after them.", "structure": {"cell": {"a": 5.541, "c": 12.218}, "sites": [["B", "18h", 0.1125, 0.8875, 0.3886], ["B", "18h", 0.1601, 0.8399, 0.1409], ["C", "6c", 0, 0, 0.1307]], "relaxed_in": "r²SCAN", "starting_structure": "a calculated one from the Open Quantum Materials Database"}, "values": {"energy_to_exchange_two_nearby_atoms_eV": 0.59}, "ground_state": {"method": "r²SCAN", "program": "dft", "energy_above_hull_meV_per_atom": 54, "magnetic_order": "none"}, "notes_on_the_results": {"notes": ["The cheapest pair is B2–C (1.54 Å), whose exchange takes 0.59 eV.", "The mean distance to the atoms that were nearest to each site goes from 1.54 to 1.53 Å with C on B2's site (1 B) and from 1.54 to 1.63 Å with B on C's site (1 C and 2 B).", "The defect shifts the Fermi level of so small a cell, so the energy can lie 0.5 eV above a lone defect's.", "A learned potential (PET-OMat) gave DFT its first guesses, and found no other low minimum by pushing the atoms around this pair, leaving aside any in which it goes back. Also relaxed: B1–C (2.78 Å), 1.06 eV higher; B1–C (2.97 Å), 1.08 eV higher. That comparison is only on the relaxation's coarser k-points. The relaxation kept any symmetry that the pair has, which may be all that stops its atoms from going back."]}, "run_times": {"this_property": ["The learned potential PET-OMat, relaxations of a supercell with an antisite pair (98 atoms, 3 defect positions): 35 s on 16 vCPUs (Intel Xeon).", "r²SCAN relaxation in a fixed cell, 4 runs (98 atoms, 3×3×3 k-mesh): from 54 s (5 steps) to 68 s (7 steps) on 16 vCPUs (Intel Xeon), summing to 4.2 min.", "r²SCAN single point, 2 runs (14 atoms): 16 s (189 k-points) and 1.7 min (1,232 k-points) on 4 vCPUs (Intel Xeon 6975P-C).", "r²SCAN single point (98 atoms, 176 k-points): 3.1 min on 16 vCPUs (Intel Xeon).", "Together these used 2.2 vCPU-hours.", "Its runs, timed or not, include those on the perfect crystal."]}}